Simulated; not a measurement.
{"formula": "SrCaGa2N2", "space_group": "P4mm", "property": "lattice thermal conductivity", "of": {"temperature_K": 300}, "method": {"name": "the phonons' Boltzmann equation with three-phonon, four-phonon and isotope scattering but none by electrons, and wave-like tunnelling between branches, on forces from r²SCAN", "program": "The DFT code, phono3py 4.13 and FourPhonon 1.3, with our own scripts for the force constants", "known_error": "In our test on six metals, against the lattice's part in published calculations that have the electrons' scattering, three came within 15% and three were about 2 to 4 times too high, and four carbides and nitrides that we checked for their high values were 4 to 9 times too high."}, "notes": ["Sr and Ca are ordered here on sites with like surroundings, over which a real sample may mix them at random. The conductivity is the ordered model's. Scattering by disorder is left out, so the disordered alloy's may be several times lower, above all where it mixes unlike masses.", "The conductivity is a mean over directions, for the perfect lattice as it is at 0 K, whether or not that survives to this temperature.", "The force constants were fitted to the forces in 156 randomly displaced supercells, without the long-range forces of Born charges, which need a gap.", "In r²SCAN the crystal has no gap, or one of under 0.1 eV. Heat that electrons carry, which is most of a good metal's, is left out, and so is their scattering of phonons. In our test, InAs, InSb and black phosphorus, whose calculated gaps are under 0.1 eV, came within 13% of their measured conductivities. Cu, TiC and θ-TaN came within 15% of the lattice's part in published calculations that have that scattering, but W was 4 times as high. Al was about 2 to 3.5 times as high as published even without it. TiN, HfN, TaC and NbC, which were checked for their high values, were 4 to 9 times as high as published lattice parts.", "The strongest bonds set the cubic forces' share, which says little of a loosely held atom.", "The carriers' medians are weighted by the heat that each mode carries, and that of the free path needn't be the product of the other two. These medians follow whichever modes still carry the heat, so more scattering can raise them.", "Branches are counted from the lowest at each wavevector.", "The phonons' mesh has 2,023 wavevectors, and a listed mode's share of the heat is that of all its equivalent wavevectors together. The modes nearest Γ also stand for the longer waves that the mesh misses, so their shares, and those of the lowest frequencies, depend on the mesh. The four-phonon rates are sampled at random, so the lifetime and share of a mode that is scattered mostly that way can be far off.", "Tunnelling between branches is in the conductivity, and is left out of the shares of the heat and of the medians.", "An element's sites are numbered in the order in which the structure lists them.", "The heat capacity and the diffusivity too are the vibrations' alone.", "The supercells' electrons are smeared by 0.2 eV, which weakens any anomaly that comes from the Fermi surface.", "Wavevectors q are in the reciprocal axes of the conventional cell."], "structure": {"cell": {"a": 3.691, "c": 7.627}, "sites": [["Sr", "1a", 0, 0, 0], ["Ca", "1b", 0.5, 0.5, 0.3066], ["Ga", "1a", 0, 0, 0.5709], ["Ga", "1b", 0.5, 0.5, 0.7326], ["N", "1a", 0, 0, 0.3299], ["N", "1b", 0.5, 0.5, 0.9745]], "relaxed_in": "r²SCAN", "starting_structure": "a calculated one from the Open Quantum Materials Database"}, "values": {"conductivity_W_per_m_K": 2.6, "conductivity_by_axis_W_per_m_K": {"a": 3.1, "b": 3.1, "c": 1.7}, "isotopically_pure_conductivity_W_per_m_K": 2.6, "conductivity_in_100_nm_grains_W_per_m_K": 2.1, "conductivity_by_axis_within_one_100_nm_grain_W_per_m_K": {"a": 2.5, "b": 2.5, "c": 1.4}, "frequency_below_which_heat_is_carried_in_100_nm_grains_cm-1": {"50%": 96, "90%": 346}, "percent_of_heat_by_the_lowest_three_branches_in_100_nm_grains": 47, "lattice_thermal_diffusivity_mm2_per_s": 1.2, "isochoric_heat_capacity_MJ_per_m3_K": 2.08, "heat_carriers": {"median_free_path_nm": 7.0, "median_speed_km_per_s": 2.4, "median_lifetime_ps": 3.4, "percent_of_heat_capacity_that_carries_half_the_heat": 3.0}, "frequency_below_which_heat_is_carried_cm-1": {"50%": 76, "90%": 329}, "percent_of_heat_by_frequency_cm-1": {"0 to 50": 36, "50 to 100": 24, "100 to 150": 15, "150 to 200": 5, "200 to 250": 3, "250 to 300": 5, "300 to 350": 3, "350 to 400": 7, "over 400": 1}, "percent_of_heat_by_branch": {"1": 13, "2": 27, "3": 17, "4": 2, "5": 12, "6": 2, "7 to 18": 27}, "modes_that_carry_the_most_heat": [{"branch": 2, "at": "q = (1/17, 1/17, 0)", "equivalent_wavevectors": 4, "frequency_cm-1": 23, "speed_km_per_s": 2.9, "lifetime_ps": 180, "percent_of_heat": 7.4}, {"branch": 3, "at": "q = (1/17, 0, 0)", "equivalent_wavevectors": 4, "frequency_cm-1": 27, "speed_km_per_s": 5.0, "lifetime_ps": 32, "percent_of_heat": 4.4}, {"branch": 2, "at": "q = (1/17, 0, 1/7)", "equivalent_wavevectors": 8, "frequency_cm-1": 28, "speed_km_per_s": 3.6, "lifetime_ps": 20, "percent_of_heat": 2.7}, {"branch": 3, "at": "q = (0, 0, 1/7)", "equivalent_wavevectors": 2, "frequency_cm-1": 40, "speed_km_per_s": 6.2, "lifetime_ps": 18, "percent_of_heat": 2.4}, {"branch": 3, "at": "q = (1/17, 0, 1/7)", "equivalent_wavevectors": 8, "frequency_cm-1": 43, "speed_km_per_s": 5.3, "lifetime_ps": 7.5, "percent_of_heat": 2.2}, {"branch": 1, "at": "q = (1/17, 1/17, 1/7)", "equivalent_wavevectors": 8, "frequency_cm-1": 28, "speed_km_per_s": 2.7, "lifetime_ps": 21, "percent_of_heat": 1.4}, {"branch": 2, "at": "q = (1/17, 1/17, 1/7)", "equivalent_wavevectors": 8, "frequency_cm-1": 34, "speed_km_per_s": 3.3, "lifetime_ps": 12, "percent_of_heat": 1.3}, {"branch": 2, "at": "q = (2/17, 1/17, 1/7)", "equivalent_wavevectors": 16, "frequency_cm-1": 43, "speed_km_per_s": 3.3, "lifetime_ps": 6.4, "percent_of_heat": 1.1}], "heat_capacity_weighted_anharmonic_linewidth_percent_of_frequency": 2.7, "cubic_forces_at_classical_thermal_displacements_percent_of_harmonic": 18, "four_phonon_percent_of_heat_carrying_phonons_scattering": 23, "tunnelling_percent_of_conductivity": 5}, "ground_state": {"method": "r²SCAN", "program": "dft", "energy_above_hull_meV_per_atom": 50, "magnetic_order": "none"}, "notes_on_the_results": {"notes": ["The conductivity would be 35% higher without four-phonon scattering, and 4% lower in the relaxation-time approximation.", "Our own correction for the longest sound waves, which phono3py's mesh samples poorly, gives 9% of the conductivity.", "The grains' walls are taken to scatter every phonon. The conductivity in grains includes 0.12 W/(m K) of tunnelling, which was calculated again with the walls' scattering added to the modes' widths. The values by axis within one grain include tunnelling.", "Tunnelling isn't calculated again for the mean values without four-phonon scattering and with one isotope of each element, but is held at 0.12 W/(m K).", "By the fitted force constants, the lowest optical mode at Γ is 76 cm⁻¹, moving the atoms mostly perpendicular to c, with 81% of its kinetic energy on Ga (56% on Ga1 and 25% on Ga2) and 12% on Sr; and the lowest mode of the waves that double the cell, at Z, is 41 cm⁻¹, moving the atoms mostly perpendicular to c, with 43% of its kinetic energy on Ga (25% on Ga2 and 18% on Ga1), 36% on Sr and 13% on Ca. A mode can be low because its atoms are heavy, so these shares needn't show which atom is held most loosely.", "A separate calculation of its harmonic spectrum, by frozen waves, found no imaginary mode at its own wavevectors."]}, "run_times": {"this_property": ["Drawing of randomly displaced supercells: 1 s on 4 vCPUs (AMD EPYC).", "r²SCAN single point, 148 runs: from 7 s (24 atoms, 36 k-points) to 35 s (30 atoms, 100 k-points) on 16 vCPUs (AMD EPYC), summing to 33 min.", "r²SCAN single point, 12 runs (18 atoms, 45 k-points): 17 to 22 s each on 4 vCPUs (AMD EPYC), summing to 3.8 min.", "phono3py and FourPhonon, phonon Boltzmann transport with three-phonon scattering and randomly sampled four-phonon processes, after a fit of force constants to given forces (6 atoms, 2,023 three-phonon q-points): 3.8 min on 16 vCPUs (AMD EPYC).", "Together these used 10 vCPU-hours."]}}